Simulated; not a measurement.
{"formula": "BaRhNbO6", "space_group": "C2", "property": "effective masses", "method": {"name": "r²SCAN without spin–orbit coupling or phonons, as the bare bands' conductivity masses, averaged over each edge's carriers at 300 K", "program": "The DFT code and BoltzTraP2 26.3.1"}, "notes": ["A carrier's mass is the harmonic mean over directions.", "The distance to the next band is the least at one k-point, among the states within 0.1 eV of the edge.", "The masses are averaged over magnetic domains.", "The moments are held in their order, which a real crystal may have lost at 300 K. Another order, even of nearly the same energy, can halve or double a heavy mass.", "Values are capped at 50 mₑ. A heavier mass is only rough, and the interpolation's noise can make it far too light.", "The remaining notes are on the crystal's structure and ground state.", "r²SCAN can choose the wrong magnetic order, or give one to a crystal that really has none."], "caution": "Some of these results are doubtful; see the notes after them.", "values": {"electron_mass_mₑ": 24, "electron_masses_by_direction_mₑ": {"along c": 9.3, "normal to the bc plane": "over 50", "along b": "over 50"}, "electron_density_of_states_mass_mₑ": 12, "effective_density_of_conduction_states_at_300_K_per_cm3": 1.1e+21, "distance_to_the_next_conduction_band_of_its_spin_eV": 0.02, "hole_mass_mₑ": 17, "hole_masses_by_direction_mₑ": {"at 7° from c": 11, "at 7° from the normal to the bc plane": 20, "along b": 28}, "hole_density_of_states_mass_mₑ": 11, "effective_density_of_valence_states_at_300_K_per_cm3": 8.8e+20, "distance_to_the_next_valence_band_of_its_spin_eV": 0.01}, "structure": {"cell": {"a": 12.403, "b": 9.027, "c": 5.328, "beta": 113.88}, "sites": [["Ba", "2a", 0, 0, 0], ["Ba", "2b", 0, 0.4251, 0.5], ["Rh", "4c", 0.2489, 0.2939, 0.2692], ["Nb", "4c", 0.2287, 0.6355, 0.2048], ["O", "4c", 0.1481, 0.4686, 0.2671], ["O", "4c", 0.1487, 0.2479, 0.8899], ["O", "4c", 0.1521, 0.6436, 0.8061], ["O", "4c", 0.1534, 0.7896, 0.3122], ["O", "4c", 0.154, 0.1698, 0.3922], ["O", "4c", 0.1611, 0.9494, 0.778]], "relaxed_in": "r²SCAN", "starting_structure": "a calculated one from the Alexandria database"}, "ground_state": {"method": "r²SCAN", "program": "dft", "energy_above_hull_meV_per_atom": 109, "magnetic_order": "antiferromagnetic", "kind_of_order_is_decided_in_this_method": false}, "notes_on_the_results": {"notes": ["Electrons: 9.35 mₑ along c, 100 normal to the bc plane and 150 along b, with a harmonic mean of 24.3. Their density-of-states mass, with all bands and valleys, is 12.5 mₑ. At the edge's own wavevector, the next band of its spin lies 0.12 eV higher. Among the states within 0.1 eV of the edge, that vertical distance falls to about 0.02 eV.", "The gap of these bands, 0.57 eV, is well under HSE06's, 1.87, but HSE06 can overstate the gaps of such compounds, so either may be the nearer.", "The real crystal may be a metal, without these band edges.", "The magnetic cell is twice as large as the crystal's primitive cell. That folds the bands, so the next band can be the same one, brought from another wavevector.", "The remaining notes are on the crystal's structure and ground state.", "The crystal's relaxation began in space group P312 with 9 atoms in the primitive cell, and didn't keep that symmetry.", "The pattern of the opposed spins is in doubt, since the order that was lowest in rougher runs seems to lack a change of structure by which the ground state gained.", "Against the structure on which the magnetic orders were first compared, the lowest one's relaxation strains the crystal by up to 1.6% and shifts atoms by up to 0.34 Å.", "Without a U, the gap in r²SCAN of a compound with moments on an open d shell can be several times too narrow.", "The ground state leaves out spin–orbit coupling, which is strong on Rh, and can change or remove the moments, and with them the order and any gap."], "on_the_method": {"known_error": "We have no test on magnets or on bands as narrow as its electrons' and holes', whose masses depend strongly on the functional, and whose real carriers often hop as small polarons."}}, "run_times": {"this_property": ["r²SCAN single point with band energies, 5 runs (36 atoms, 192 k-points, spin-polarised): from 2.5 min (bands at 2 k-points) to 8.9 min (bands at 320 k-points) on 16 vCPUs (AMD EPYC), summing to 25 min.", "BoltzTraP2, band interpolation and Boltzmann transport (36 atoms, 18 bands, 75 irreducible k-points): 6 s on 4 vCPUs (AMD EPYC).", "Together these used 6.7 vCPU-hours."]}}